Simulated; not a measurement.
{"formula": "Sr6CaHf(BO3)6", "space_group": "R-3", "property": "Bader charges", "method": {"name": "r²SCAN, with Bader's analysis of the density", "program": "our DFT code", "known_error": "In our tests on over 100 crystals, our DFT code's and VASP's mean charges of an element differed by 0.01 e in the median, and by about 0.3 e at most, in perchlorates, where our DFT code's match a calculation with all the electrons."}, "notes": ["Sites are numbered by element in the order of the structure's list, and are given only where an element's atoms differ by 0.05 e or more.", "A Bader charge is not an oxidation state: in a salt it's usually smaller, and in an alloy it also counts how the atoms share the space.", "Our own script averages the atoms' charges, and gives any maximum of the density on a bond between two like atoms of a non-metal or metalloid to those atoms.", "The values leave out spin–orbit coupling.", "The remaining notes are on the crystal's structure and ground state.", "The gap in r²SCAN is typically 20 to 30% too narrow, by our tests."], "values": {"mean_charges_e": {"Sr": 1.66, "Ca": 1.63, "Hf": 2.73, "B": 2.4, "O": -1.59}, "charges_of_unlike_sites_e": {"O1": -1.61, "O2": -1.61, "O3": -1.56}, "mean_basin_volumes_Å3": {"Sr": 16.6, "Ca": 11.8, "Hf": 9.7, "B": 1.6, "O": 15.4}}, "structure": {"cell": {"a": 12.294, "c": 9.326}, "sites": [["Sr", "18f", 0.0363, 0.4665, 0.3129], ["Ca", "3a", 0, 0, 0], ["Hf", "3b", 0, 0, 0.5], ["B", "18f", 0.0596, 0.1962, 0.2376], ["O", "18f", 0.0065, 0.264, 0.1908], ["O", "18f", 0.0347, 0.8671, 0.1536], ["O", "18f", 0.0437, 0.1587, 0.3825]], "relaxed_in": "r²SCAN", "starting_structure": "a calculated one from the Materials Cloud three-dimensional crystals database, as copied in the data set Massive Atomic Diversity"}, "ground_state": {"method": "r²SCAN", "program": "our DFT code", "energy_above_hull_meV_per_atom": 0, "magnetic_order": "none"}, "run_times": {"this_property": ["Our DFT code, r²SCAN single point with Bader charges (32 atoms, 100 k-points): 23 s on 16 vCPUs (AMD EPYC)."]}}